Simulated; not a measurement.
{"formula": "PuHgInSb", "space_group": "Pmmm", "property": "relaxed structure and formation energy", "method": {"name": "r²SCAN+rVV10", "program": "dft", "known_error": "On compounds of Pa to Cm in our tests, with or without rVV10, it missed over 50 measured formation enthalpies by 0.07 to 0.08 eV per atom and 147 volumes by 2.2% on average."}, "notes": ["A learned potential took the relaxation's first steps, and DFT finished it. No distortion of lower symmetry was looked for, except any that an order of spins or orbitals brings, so the crystal may be unstable against one.", "The values with spin–orbit coupling rest on a further run, with no atom moved and the spins started along c. All the others leave it out. With Pa to Cm we haven't tested the coupling's effect on the formation energy against measurement, and it can differ much between functionals and between programs.", "The hull is built from a list of measured and predicted phases of these elements, in the same method. Most of those were relaxed by a learned potential and then loosely by DFT, which in a few left the potential's cell as it was.", "In our tests the cohesive energies of Th to Cm missed by up to 1 eV per atom.", "The density takes Pu's mass number as 244.", "The states at the Fermi level are averaged over about 0.1 eV.", "Our list of phases has no other structure of this formula, so none was compared.", "A partly filled 5f shell has several states in r²SCAN, and a calculation can end in one that is up to 0.1 eV per atom above the lowest, with another gap and another ranking of the magnetic orders. In our tests, r²SCAN's volumes for metals with moments on plutonium ran from 6% too small to 10% too large.", "The moments on plutonium are the spins alone, without the orbital moment, which opposes the spin and is usually as large or larger. The real moments on plutonium, and their order, may be quite different, and in many such metals they vanish. With five 5f electrons plutonium's real moment is about 1 μB at most, and with six it is zero, so a larger spin here doesn't mean a larger real moment.", "Plutonium has no stable isotope, so this crystal is radioactive.", "DFT can miss strong correlation in the 5f bands of plutonium, so the real states at the Fermi level may be quite different.", "r²SCAN+rVV10 can give a metal moments that are too large, or that the real one lacks, and can choose the wrong order."], "structure": {"cell": {"a": 4.374, "b": 4.562, "c": 4.976}, "sites": [["Pu", "1a", 0, 0, 0], ["Hg", "1d", 0.5, 0, 0.5], ["In", "1g", 0, 0.5, 0.5], ["Sb", "1f", 0.5, 0.5, 0]], "relaxed_in": "r²SCAN+rVV10", "before_relaxation": {"source": "a calculated one from the Alexandria database", "space_group": "Pmmm", "cell": {"a": 4.441, "b": 4.519, "c": 5.087}, "sites": [["Pu", "1a", 0, 0, 0], ["Hg", "1d", 0.5, 0, 0.5], ["In", "1g", 0, 0.5, 0.5], ["Sb", "1f", 0.5, 0.5, 0]]}}, "values": {"formation_energy_eV_per_atom": -0.514, "energy_above_hull_meV_per_atom": 0, "cohesive_energy_eV_per_atom": 2.99, "band_gap_eV": 0.0, "states_at_fermi_level_per_eV_per_atom": 0.68, "unenhanced_sommerfeld_coefficient_mJ_per_K2_per_mol_of_atoms": 1.59, "density_g_per_cm3": 11.39, "volume_Å3_per_atom": 24.82, "magnetic_order": "antiferromagnetic", "kind_of_order_is_decided_in_this_method": true, "net_moment_μB_per_formula_unit": 0.0, "formation_energy_with_spin_orbit_eV_per_atom": -0.505, "band_gap_with_spin_orbit_eV": 0.0, "states_at_fermi_level_with_spin_orbit_per_eV_per_atom": 0.67, "dimensions_of_bonding": 3, "is_polar": false, "nearest_neighbours_Å": {"Hg–In": 3.16, "Pu–Sb": 3.16}, "neighbours": {"Pu": "4 Sb at 3.16 Å, 4 Hg at 3.31 Å and 4 In at 3.38 Å [cuboctahedron]", "Hg": "4 In at 3.16 Å, 4 Pu at 3.31 Å and 4 Sb at 3.38 Å [cuboctahedron]", "In": "4 Hg at 3.16 Å, 4 Sb at 3.31 Å and 4 Pu at 3.38 Å [cuboctahedron]", "Sb": "4 Pu at 3.16 Å, 4 In at 3.31 Å and 4 Hg at 3.38 Å [cuboctahedron]"}, "lowest_mixture_of_other_formulas": [{"formula": "PuIn2Sb", "space_group": "P4/mmm", "share_of_atoms": 0.5, "formation_energy_eV_per_atom": -0.533, "structure_is_from": "OQMD"}, {"formula": "PuSb", "space_group": "Fm-3m", "share_of_atoms": 0.25, "formation_energy_eV_per_atom": -0.962, "structure_is_from": "the Materials Project"}, {"formula": "Hg", "share_of_atoms": 0.25}], "energy_above_that_mixture_meV_per_atom": -7}, "notes_on_the_results": {"notes": ["The formation energy is relative to distorted δ-Pu (not its usual form, antiferromagnetic in r²SCAN+rVV10, unlike the real metal), solid Hg, fcc In and rhombohedral Sb."]}, "run_times": {"relaxation_and_ground_state": ["The learned potential PET-OMat, first guess at the structure, which DFT may not use (4 atoms): 11 s on 4 vCPUs (AMD EPYC).", "r²SCAN+rVV10 single point, 13 runs (spin-polarised): from 27 s (4 atoms, 96 k-points) to 2.2 min (8 atoms, 160 k-points, light settings) on 4 vCPUs (Intel Xeon), summing to 14 min.", "r²SCAN+rVV10 single point (8 atoms, 432 k-points, spin-polarised): 30 s on 16 vCPUs (Intel Xeon).", "r²SCAN+rVV10 relaxation, 3 runs (spin-polarised): from 59 s (8 atoms, 192 k-points, 5 steps) to 4.5 min (4 atoms, 2,112 k-points, 8 steps) on 16 vCPUs (Intel Xeon), summing to 6.8 min.", "r²SCAN+rVV10 single point with band energies (8 atoms, 432 k-points, bands at 185 k-points, spin-polarised): 69 s on 16 vCPUs (Intel Xeon).", "r²SCAN+rVV10 single point with density of states (8 atoms, 147 k-points, 1,176-point k-mesh for the density of states, spin-polarised): 31 s on 16 vCPUs (Intel Xeon).", "r²SCAN+rVV10+SOC single point with density of states (8 atoms, 147 k-points, 1,176-point k-mesh for the density of states): 6.5 min on 16 vCPUs (Intel Xeon).", "Together these used 5.1 vCPU-hours."]}}